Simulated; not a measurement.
{"formula": "Hf6Rh5Pd", "space_group": "Immm", "property": "electric field gradients and quadrupole couplings", "method": {"name": "r²SCAN", "program": "dft", "known_error": "In our tests on 74 crystals, 83 quadrupole couplings of various elements lay typically 10% from the measured ones, and within 25% four times in five, though small ones can be far off."}, "notes": ["Spin–orbit coupling is left out, which can move the gradients at and beside Hf. In our tests it moved some heavy elements' by next to nothing, and Bi's in Bi₂Se₃ by over half."], "caution": "Some of these results are doubtful; see the notes after them.", "values": {"sites": null}, "structure": {"cell": {"a": 4.571, "b": 6.585, "c": 13.885}, "sites": [["Hf", "4g", 0, 0.25, 0], ["Hf", "8l", 0, 0.2481, 0.3328], ["Rh", "2b", 0, 0.5, 0.5], ["Rh", "4i", 0, 0, 0.1598], ["Rh", "4j", 0.5, 0, 0.322], ["Pd", "2c", 0.5, 0.5, 0]], "relaxed_in": "r²SCAN", "starting_structure": "a calculated one from the Alexandria database"}, "ground_state": {"method": "r²SCAN", "program": "dft", "energy_above_hull_meV_per_atom": 69, "magnetic_order": "none"}, "notes_on_the_results": {"notes": ["The gradients are for atoms at rest. Vzz is the tensor's principal value of largest size, in 10²¹ V/m², and η its asymmetry. C_Q is the size of eQVzz/h, for ¹⁷⁷Hf, which has spin 7/2 and Q = +3370 mb (Stone, IAEA, INDC(NDS)-0833, 2021). A site's number counts its element's sites in the structure's order. None is given as a value, since a gradient at Hf didn't settle.", "The gradient at Hf1 didn't settle, since its Vzz of about +1.53 changes by 0.45 on a coarser mesh of k-points.", "At Hf2, Vzz = −2.11 at 78° to its shortest bond (to Rh) and η = 0.70, so ¹⁷⁷Hf has C_Q = 172 MHz and its highest NQR line at 35.0 MHz. A coarser mesh of k-points changes it by 16%.", "Vzz at other sites: Rh1 +1.19, Rh2 +0.51, Rh3 +1.82, Pd +1.68. Vzz at Rh2 is unsure, since it changes much with the k-points.", "At another element's site that isn't called unsure, a coarser mesh of k-points may change the gradient by up to a quarter, or by 0.04 × 10²¹ V/m² where it is small.", "The remaining notes are on the crystal's structure and ground state.", "The crystal's relaxation began in space group C2/m with 12 atoms in the primitive cell, and ended within 0.03 Å of the higher symmetry of space group Immm."]}, "run_times": {"this_property": ["r²SCAN single point with electric field gradients, 2 runs (12 atoms): 30 s (432 k-points) and 71 s (960 k-points) on 16 vCPUs (Intel Xeon)."]}}